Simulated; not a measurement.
{"formula": "PdS2", "space_group": "Pa-3", "property": "Bader charges", "method": {"name": "r²SCAN, with Bader's analysis of the density", "program": "our DFT code", "known_error": "In our tests on over 100 crystals, our DFT code's and VASP's mean charges of an element differed by 0.01 e in the median, and by about 0.3 e at most, in perchlorates, where our DFT code's match a calculation with all the electrons."}, "notes": ["A Bader charge is not an oxidation state: in a salt it's usually smaller, and in an alloy it also counts how the atoms share the space.", "Our own script averages the atoms' charges, and gives any maximum of the density on a bond between two like atoms of a non-metal or metalloid to those atoms.", "Electrons between the atoms, as in an electride, count as an atom's unless the density has a maximum there."], "caution": "The crystal's structure or ground state is in some doubt; see the notes after the results.", "values": {"mean_charges_e": {"Pd": 0.41, "S": -0.2}, "mean_basin_volumes_Å3": {"Pd": 16.0, "S": 18.0}}, "structure": {"cell": {"a": 5.927}, "sites": [["Pd", "4a", 0, 0, 0], ["S", "8c", 0.4014, 0.4014, 0.4014]], "relaxed_in": "r²SCAN", "starting_structure": "a calculated one from the Open Quantum Materials Database"}, "ground_state": {"method": "r²SCAN", "program": "our DFT code", "energy_above_hull_meV_per_atom": 75, "magnetic_order": "none"}, "notes_on_the_results": {"notes": ["The remaining notes are on the crystal's structure and ground state.", "The crystal lies 75 meV per atom above another structure of this formula, a measured one (COD 2310589) in space group Pbca."]}, "run_times": {"this_property": ["Our DFT code, r²SCAN single point with Bader charges (12 atoms, 432 k-points): 22 s on 4 vCPUs (Intel Xeon)."]}}